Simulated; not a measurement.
{"formula": "InAl2SnS6", "space_group": "C2/c", "property": "Bader charges", "method": {"name": "r²SCAN, with Bader's analysis of the density", "program": "our DFT code", "known_error": "In our tests on over 100 crystals, our DFT code's and VASP's mean charges of an element differed by 0.01 e in the median, and by about 0.3 e at most, in perchlorates, where our DFT code's match a calculation with all the electrons."}, "notes": ["Sites are numbered by element in the order of the structure's list, and are given only where an element's atoms differ by 0.05 e or more.", "A Bader charge is not an oxidation state: in a salt it's usually smaller, and in an alloy it also counts how the atoms share the space.", "Our own script averages the atoms' charges, and gives any maximum of the density on a bond between two like atoms of a non-metal or metalloid to those atoms.", "Electrons between the atoms, as in an electride, count as an atom's unless the density has a maximum there.", "The values leave out spin–orbit coupling."], "structure": {"cell": {"a": 12.193, "b": 11.488, "c": 6.459, "beta": 102.06}, "sites": [["In", "4e", 0, 0.2204, 0.25], ["Al", "8f", 0.1887, 0.0876, 0.8016], ["Sn", "4e", 0, 0.6012, 0.25], ["S", "8f", 0.1206, 0.4055, 0.1427], ["S", "8f", 0.1301, 0.2489, 0.6152], ["S", "8f", 0.1344, 0.0748, 0.1143]], "relaxed_in": "r²SCAN", "starting_structure": "a calculated one from the Alexandria database"}, "values": {"mean_charges_e": {"In": 1.48, "Al": 2.35, "Sn": 1.41, "S": -1.26}, "charges_of_unlike_sites_e": {"S1": -1.18, "S2": -1.16, "S3": -1.45}, "mean_basin_volumes_Å3": {"In": 15.5, "Al": 5.3, "Sn": 17.8, "S": 29.5}}, "ground_state": {"method": "r²SCAN", "program": "our DFT code", "energy_above_hull_meV_per_atom": 77, "magnetic_order": "none"}, "run_times": {"this_property": ["Our DFT code, r²SCAN single point with Bader charges (20 atoms, 224 k-points): 18 s on 16 vCPUs (AMD EPYC)."]}}